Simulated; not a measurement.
{"formula": "GaAlN2", "space_group": "P3m1", "property": "quasiparticle band gap", "method": {"name": "G₀W₀ from r²SCAN, without phonons or spin–orbit coupling, but for the values that name the coupling", "program": "dft", "known_error": "In our tests on 44 semiconductors without heavy atoms, none an oxide, G₀W₀ from r²SCAN missed the measured band gap by 0.15 eV on average, and was more often too wide."}, "notes": ["For the gap with spin–orbit coupling, each band edge is moved as the coupling moves it in r²SCAN.", "Excitons absorb light below this gap: by some tens of meV in a covalent semiconductor, by up to several tenths of an eV in an oxide, and by 1 to 4 eV where molecular ions or separate groups, such as NO₂⁻ or VO₄³⁻, hold them.", "The DFT code gives the quasiparticle levels, and our own scripts extrapolate them in plane waves and k-points and interpolate them onto a denser mesh of k-points."], "values": {"band_gap_eV": 4.7, "gap_type": "direct", "valence_top_at": "Γ", "conduction_bottom_at": "Γ", "least_direct_gap_eV": 4.7, "numerical_error_eV": 0.06, "quasiparticle_weight_at_valence_top": 0.79, "quasiparticle_weight_at_conduction_bottom": 0.83, "gap_between_the_same_states_in_r²SCAN_eV": 3.39, "gap_between_the_same_states_with_bare_exchange_eV": 11.3, "band_gap_with_spin_orbit_eV": 4.69, "least_direct_gap_with_spin_orbit_eV": 4.69}, "structure": {"cell": {"a": 3.143, "c": 5.093}, "sites": [["Ga", "1a", 0, 0, 0], ["Al", "1b", "1/3", "2/3", 0.498], ["N", "1a", 0, 0, 0.3851], ["N", "1b", "1/3", "2/3", 0.8698]], "relaxed_in": "r²SCAN", "starting_structure": "a calculated one from the Materials Project"}, "ground_state": {"method": "r²SCAN", "program": "dft", "energy_above_hull_meV_per_atom": 8, "band_gap_eV": 3.39, "magnetic_order": "none"}, "notes_on_the_results": {"notes": ["On 144 k-points, with the screening and the empty bands cut off at 100 eV, G₀W₀'s gap is an unconverged 4.51 eV. Extrapolating the mesh, from 72 and 144 points, changes that by 0.00 eV. Extrapolating the basis, by runs with harder PAW files and cutoffs of up to 400 eV on a coarser mesh, and by a remainder that is fitted to higher cutoffs in small cells, changes it by +0.19 eV. The numerical error is about ±0.06 eV, mostly from the basis.", "Spin–orbit coupling changes r²SCAN's gap by under 0.02 eV."]}, "run_times": {"this_property": ["G₀W₀@r²SCAN quasiparticle energies with their ground state, 6 runs (4 atoms): from 7 s (72 k-points, 112 bands, 100 eV screening cutoff) to 53 s (18 k-points, 436 bands, 260 eV screening cutoff) on 4 vCPUs, summing to 2.3 min.", "r²SCAN single point with band energies (4 atoms, 243 k-points, bands at 25 k-points): 3 s on 4 vCPUs (AMD EPYC 9R45).", "r²SCAN+SOC single point with band energies (4 atoms, 243 k-points, with a search for the band edges over many further k-points): 12 s on 4 vCPUs (Intel Xeon Platinum 8375C).", "Together these used 10 vCPU-minutes."]}}